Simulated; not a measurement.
{"formula": "Zr4PdCu3", "space_group": "Pmm2", "property": "plasma frequency and Fermi velocity", "method": {"name": "r²SCAN", "program": "The DFT code and BoltzTraP2 26.3.1", "known_error": "In our tests on 28 metals, its plasma frequencies missed the measured ones by 13% in the median and were mostly too high, most of all in the magnets Fe and FeSn, at 1.7 and 2.6 times the measured."}, "notes": ["BoltzTraP2 interpolated the bands from 2335 irreducible k-points. The sums over the Fermi surface are at 300 K, without spin–orbit coupling. The plasma frequency is Drude's, unscreened. All electrons are taken to have one mean free path λ, which isn't calculated. Correlations that make electrons heavier are left out.", "These are the figures of the magnetic order that is given, and can change much with that order."], "caution": "The crystal's structure or ground state is in some doubt; see the notes after the results.", "values": {"plasma_frequency_eV": 2.29, "rms_fermi_velocity_1e5_m_per_s": 2.22, "resistivity_times_mean_free_path_1e-16_ohm_m2": 23.4, "lowest_plasma_frequency_eV": 1.55, "highest_plasma_frequency_eV": 2.92, "resistivity_times_mean_free_path_along_best_axis_1e-16_ohm_m2": 15.9, "resistivity_times_mean_free_path_along_worst_axis_1e-16_ohm_m2": 51.2}, "structure": {"cell": {"a": 3.306, "b": 4.178, "c": 10.377}, "sites": [["Zr", "1a", 0, 0, 0], ["Zr", "1b", 0, 0.5, 0.2872], ["Zr", "1c", 0.5, 0, 0.4887], ["Zr", "1d", 0.5, 0.5, 0.7871], ["Pd", "1a", 0, 0, 0.7175], ["Cu", "1b", 0, 0.5, 0.5596], ["Cu", "1c", 0.5, 0, 0.2134], ["Cu", "1d", 0.5, 0.5, 0.0659]], "relaxed_in": "r²SCAN", "starting_structure": "a calculated one from the Alexandria database"}, "ground_state": {"method": "r²SCAN", "program": "dft", "energy_above_hull_meV_per_atom": 41, "magnetic_order": "antiferromagnetic", "kind_of_order_is_decided_in_this_method": false}, "notes_on_the_results": {"notes": ["The plasma frequency is 2.92 eV along a, 2.18 along b and 1.55 along c, with a root mean square of 2.29. On their own k-mesh, these sums have 0.73 states per eV and atom at the Fermi level.", "The resistivity times λ is 15.9 × 10⁻¹⁶ Ω m² along a, 22.0 along b and 51.2 along c, with a harmonic mean of 23.4.", "The remaining notes are on the crystal's structure and ground state.", "The magnetic order is undecided, since the lowest states are too close to rank with confidence. DFT often gives a metal weak moments that the real one lacks, so this one's may not be real."]}, "run_times": {"this_property": ["r²SCAN single point with band energies, 23 runs (16 atoms, 312 k-points, spin-polarised): from 66 s (bands at 160 k-points) to 5.2 min (bands at 292 k-points) on 16 vCPUs, summing to 46 min.", "BoltzTraP2, band interpolation and Boltzmann transport, 5 runs (16 atoms, 32 bands): from 7 s (68 irreducible k-points) to 45 s (2,335 irreducible k-points) on 4 vCPUs (AMD EPYC), summing to 82 s.", "Together these used 12 vCPU-hours."]}}